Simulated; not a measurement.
{"formula": "BaSrMgSi2O7", "space_group": "P2_1", "property": "point defect", "of": {"defect": "Eu on Sr's site"}, "method": {"name": "HSE06 supercell at one k-point, with the atoms held where r²SCAN left them after a search in PBEsol, and corrected for its size", "program": "VASP 6.6.1, with our DFT code for the band gap and the permittivities, and pydefect 0.10.1 for the correction", "known_error": "Levels of a 4f shell weren't checked against measurement, but in r²SCAN Eu's lay 1.1 and 2.9 eV nearer the valence band, in two crystals, than an empirical model of spectra puts them."}, "notes": ["Charges from +3 to −1 were calculated, in a supercell of 48 atoms whose images lie 9.6 Å apart. There, at one mean-value k-point, away from Γ, VASP relaxed 17 defect structures with PBEsol, and then, with r²SCAN, the best at each charge that the defect held. A relaxation stops, often at its first step in the second functional, once it is predicted to gain under 4 meV more in the first or 8 meV in the second, and that gain is counted. One that runs out of steps may have up to 50 meV left. The size correction (after Kumagai and Oba) uses a static permittivity of 7.1 to 8.4 by axis.", "Where Eu has a partly filled d or f shell, its levels are less sure, since its structures and spins come from semilocal functionals, and a hybrid too can misplace such a shell. Spin–orbit coupling is left out, though it is strong in the f shell of Eu.", "Each charge's spin was set by Hund's rule. Only the nearest neighbours are listed, so longer bonds may be left out.", "The remaining notes are on the crystal's structure and ground state.", "The gap in r²SCAN is typically 20 to 30% too narrow, by our tests."], "caution": "Some of these results are doubtful; see the notes after them.", "structure": {"cell": {"a": 5.275, "b": 8.122, "c": 8.126, "beta": 90.91}, "sites": [["Ba", "2a", 0.0131, 0, 0.0881], ["Sr", "2a", 0.0042, 0.6662, 0.4162], ["Mg", "2a", 0.4979, 0.8335, 0.747], ["Si", "2a", 0.4446, 0.4708, 0.6016], ["Si", "2a", 0.4562, 0.1952, 0.8767], ["O", "2a", 0.2397, 0.6911, 0.1273], ["O", "2a", 0.2513, 0.9727, 0.4045], ["O", "2a", 0.2953, 0.4111, 0.4347], ["O", "2a", 0.3109, 0.0274, 0.8189], ["O", "2a", 0.3122, 0.642, 0.6613], ["O", "2a", 0.3357, 0.2551, 0.0503], ["O", "2a", 0.3492, 0.3333, 0.7404]], "relaxed_in": "r²SCAN", "starting_structure": "a calculated one from the Materials Project"}, "values": {"host_band_gap_eV": 6.3, "stable_charges": [1, 0], "transition_levels": [{"charges": "+1/0", "above_valence_band_eV": 3.2, "below_conduction_band_eV": 3.1}]}, "ground_state": {"method": "r²SCAN", "program": "our DFT code", "energy_above_hull_meV_per_atom": 1, "magnetic_order": "none"}, "notes_on_the_results": {"notes": ["VASP then ran HSE06 on two of the defect's structures and on the perfect cell, with the atoms held. Those are the states that were stable in r²SCAN or might become so, with any other spin that lay lowest in PBEsol but that neither of the two could hold, and the hybrid hasn't tested any other charge. The valence-band top is the perfect cell's highest level, moved by r²SCAN's step from its k-point to the true top, and the gap of 6.3 eV is HSE06's by our DFT code.", "As the Fermi level rises through the gap, the defect's charge goes from +1 to 0. (+1/0) lies 3.20 eV above the valence-band top and 3.10 eV below the conduction-band bottom. No negative state was found to be stable in the gap.", "Counting from the valence-band top, the study from r²SCAN's energies, in the same gap, has (+1/0) at 3.16 eV.", "At a charge of +1, with six unpaired electrons and 99% of the atoms' spin on one Eu, it has 8 O at 2.37 to 2.75 Å, where Sr had 8 O at 2.54 to 2.83 Å. At a charge of 0, with seven unpaired electrons and 99% of the atoms' spin on one Eu, it has 8 O at 2.52 to 2.81 Å, where Sr had 8 O at 2.54 to 2.83 Å.", "HSE06 often makes so wide a gap too narrow, by a few tenths of an eV or, in the widest, by over 2 eV, so levels may lie further from one edge or both than is given, and one just inside the true gap may be missed."]}, "run_times": {"this_property": ["Our DFT code, r²SCAN single point (24 atoms, 24 k-points): 21 s on 4 vCPUs (Intel Xeon).", "Our DFT code, HSE06 single point (24 atoms, 16 k-points): 82 s on 16 vCPUs (Intel Xeon).", "Our DFT code, r²SCAN single point with band energies (24 atoms, 54 k-points, bands at 4 k-points): 32 s on 4 vCPUs (Intel Xeon).", "Our DFT code, r²SCAN DFPT Γ-point phonons, permittivity and Born charges with their ground state (24 atoms, 24 k-points, further k-points of its own for the field's response): 59 s on 16 vCPUs (AMD EPYC).", "pydefect, finite-size charge corrections, 19 runs: 2 to 3 s each on 4 vCPUs, summing to 40 s.", "Its runs, timed or not, include those on the perfect crystal, and the semilocal search for the defect's structures."]}}